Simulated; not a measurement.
{"formula": "V2Fe3Zn2", "space_group": "Cmmm", "property": "orbital make-up of the electronic states", "method": {"name": "r²SCAN, with Löwdin's projections of the states", "program": "our DFT code", "known_error": "In our tests on 61 crystals, our DFT code and VASP agreed within 0.05 eV on a centre and 1 point on a share nine times in ten, but another choice of orbitals often changes a share by 10 to 60% of itself, and typically moves a centre by 0.1 eV, or by 0.3 for an early metal's d and 0.7 for a metal's p."}, "notes": ["Our DFT code projects the states on free atoms' orbitals, made orthogonal by Löwdin's method, and our own script averages over energy, so counts and shares are approximate.", "A shell's centre is the mean energy of the middle 80% of its filled states, over all its element's atoms, and its marks are the means around their 10% and 90% points. Its count includes its share of the bonds, so a formally empty shell has one too.", "In our tests against measurement (in arXiv:1505.05245 and arXiv:2007.11150), r²SCAN put the d states of Zn and Cd 1.6 to 3.2 eV too high.", "Energies are from the Fermi level, and states are counted down to −12 eV, or −17 for V 3d and Zn 3d. A shell may have gaps between its marks, so its centre is a mean and needn't be a level. Weight in a distant band can pull a mark far out, and the centre too.", "Densities of states are of both spins, and are converged to about 5%, except beside narrow peaks and in dips. Those at the Fermi level are averaged over about 0.1 eV, so beside a steep edge they take in its tail.", "The rest of the states lies in shells that aren't named, such as most elements' outer s, or in no orbital, as between the atoms. Most metals' empty p shells aren't projected on, so their neighbours' counts and shares take in part of that weight.", "The remaining notes are on the crystal's structure and ground state.", "r²SCAN puts the magnetic metals Cr, Fe and Co too low in energy beside many of their compounds, so one that has been made can seem unstable, most of all where that element is among its competing phases.", "r²SCAN can give a metal moments that are too large, or that the real one lacks, and can choose the wrong order."], "structure": {"cell": {"a": 2.961, "b": 21.174, "c": 2.953}, "sites": [["V", "4i", 0, 0.0694, 0], ["Fe", "2c", 0.5, 0, 0.5], ["Fe", "4j", 0, 0.3679, 0.5], ["Zn", "4i", 0, 0.2013, 0]], "relaxed_in": "r²SCAN", "starting_structure": "a calculated one from the Alexandria database"}, "values": {"filled_shells": {"V 3d": {"electrons_per_atom": 4.0, "centre_eV": -2.43, "lower_mark_eV": -4.3, "upper_mark_eV": -0.8}, "Fe 3d": {"electrons_per_atom": 6.8, "centre_eV": -2.78, "lower_mark_eV": -4.3, "upper_mark_eV": -0.8}, "Zn 3d": {"electrons_per_atom": 10.0, "centre_eV": -7.44, "lower_mark_eV": -7.9, "upper_mark_eV": -7.0}}, "states_at_the_fermi_level_per_eV_per_atom": 0.52, "mean_states_per_eV_per_atom_in_ranges_from_the_fermi_level": {"−1.5 to 0 eV": 0.71, "−0.3 to 0 eV": 0.59, "0 to 0.3 eV": 0.81, "0 to 1.5 eV": 1.0}, "shares_at_the_fermi_level_percent": {"Fe 3d": 59, "V 3d": 23, "the rest": 18}, "states_at_the_fermi_level_per_eV_per_atom_of_its_element": {"V 3d": 0.42, "Fe 3d": 0.71, "Zn 3d": 0.007}}, "ground_state": {"method": "r²SCAN", "program": "our DFT code", "energy_above_hull_meV_per_atom": 149, "magnetic_order": "antiferromagnetic"}, "notes_on_the_results": {"notes": ["Within 1.5 eV of the Fermi level the density of states, per eV and atom and averaged over about 0.1 eV, is highest (1.55) at the upper end of that range. Within 1.5 eV of the Fermi level it is lowest (0.51) at −0.05 eV."]}, "run_times": {"this_property": ["Our DFT code, r²SCAN single point with density of states (14 atoms, 432 k-points, 1,936-point k-mesh for the density of states, spin-polarised): 73 s on 16 vCPUs (AMD EPYC)."]}}